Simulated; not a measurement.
{"formula": "C18H14AuCl2PS", "space_group": "P-1", "property": "orbital make-up of the electronic states", "method": {"name": "r²SCAN+rVV10, with Löwdin's projections of the states", "program": "our DFT code", "known_error": "In our tests on 61 crystals, our DFT code and VASP agreed within 0.05 eV on a centre and 1 point on a share nine times in ten, but another choice of orbitals often changes a share by 10 to 60% of itself, and typically moves a centre by 0.1 eV, or by 0.3 for an early metal's d and 0.7 for a metal's p."}, "notes": ["Our DFT code projects the states on free atoms' orbitals, made orthogonal by Löwdin's method, and our own script averages over energy, so counts and shares are approximate.", "A shell's centre is the mean energy of the middle 80% of its filled states, over all its element's atoms, and its marks are the means around their 10% and 90% points. Its count includes its share of the bonds, so a formally empty shell has one too.", "Energies are from the valence-band top, and states are counted down to −12 eV, or −17 for C 2p, P 3p, S 3p and Cl 3p. A shell may have gaps between its marks, so its centre is a mean and needn't be a level. Weight in a distant band can pull a mark far out, and the centre too.", "The shares of the highest filled and the lowest empty state are means over any states that are degenerate with them. Those within 0.3 eV can differ, since a flatter band nearby can outweigh that state.", "The rest of the states lies in shells that aren't named, such as most elements' outer s, or in no orbital, as between the atoms. Most metals' empty p shells aren't projected on, so their neighbours' counts and shares take in part of that weight.", "These states are calculated without spin–orbit coupling, which would split Au 5d.", "The remaining notes are on the crystal's structure and ground state.", "In a crystal of molecules, the gap in r²SCAN+rVV10 was typically 35 to 45% narrower than by G₀W₀ in our tests."], "structure": {"cell": {"a": 7.953, "b": 9.09, "c": 12.416, "alpha": 98.8, "beta": 102.9, "gamma": 89.2}, "sites": [["Au", "2i", 0.1464, 0.1403, 0.1863], ["C", "2i", 0.1125, 0.3384, 0.6122], ["C", "2i", 0.1202, 0.2735, 0.7081], ["C", "2i", 0.119, 0.8087, 0.1605], ["C", "2i", 0.131, 0.6602, 0.1136], ["C", "2i", 0.1684, 0.9264, 0.1118], ["C", "2i", 0.1917, 0.628, 0.0164], ["C", "2i", 0.2115, 0.8639, 0.4072], ["C", "2i", 0.2303, 0.8916, 0.015], ["C", "2i", 0.2352, 0.9879, 0.4907], ["C", "2i", 0.2394, 0.441, 0.6107], ["C", "2i", 0.2407, 0.7432, 0.9675], ["C", "2i", 0.2563, 0.3098, 0.8018], ["C", "2i", 0.3157, 0.7395, 0.4198], ["C", "2i", 0.3599, 0.9863, 0.5886], ["C", "2i", 0.3732, 0.4788, 0.7041], ["C", "2i", 0.3819, 0.4127, 0.7993], ["C", "2i", 0.4392, 0.7389, 0.5182], ["C", "2i", 0.4592, 0.8611, 0.6028], ["P", "2i", 0.0406, 0.858, 0.2846], ["H", "2i", 0.0079, 0.3106, 0.5392], ["H", "2i", 0.0934, 0.5708, 0.1527], ["H", "2i", 0.157, 0.0851, 0.4782], ["H", "2i", 0.2001, 0.513, 0.9794], ["H", "2i", 0.2317, 0.4914, 0.5362], ["H", "2i", 0.263, 0.2585, 0.8761], ["H", "2i", 0.2701, 0.979, 0.9753], ["H", "2i", 0.2874, 0.7188, 0.8911], ["H", "2i", 0.299, 0.6436, 0.3542], ["H", "2i", 0.3796, 0.083, 0.6534], ["H", "2i", 0.4719, 0.56, 0.7042], ["H", "2i", 0.487, 0.4423, 0.8716], ["H", "2i", 0.4461, 0.1414, 0.3199], ["H", "2i", 0.5218, 0.644, 0.5294], ["S", "2i", 0.0603, 0.9363, 0.7278], ["Cl", "2i", 0.1281, 0.3801, 0.2919], ["Cl", "2i", 0.342, 0.2354, 0.0989]], "relaxed_in": "r²SCAN+rVV10", "starting_structure": "a measured one from the Crystallography Open Database"}, "values": {"filled_shells": {"Au 5d": {"electrons_per_atom": 9.1, "centre_eV": -3.62, "lower_mark_eV": -5.5, "upper_mark_eV": -1.3}, "C 2p": {"electrons_per_atom": 3.1, "centre_eV": null, "lower_mark_eV": null, "upper_mark_eV": -0.7}, "P 3p": {"electrons_per_atom": 2.7, "centre_eV": null, "lower_mark_eV": null, "upper_mark_eV": -2.5}, "H 1s": {"electrons_per_atom": 0.7, "centre_eV": -5.25, "lower_mark_eV": -9.3, "upper_mark_eV": -2.6}, "S 3p": {"electrons_per_atom": 4.4, "centre_eV": -2.18, "lower_mark_eV": null, "upper_mark_eV": -0.1}, "Cl 3p": {"electrons_per_atom": 5.5, "centre_eV": -1.23, "lower_mark_eV": -3.9, "upper_mark_eV": -0.3}}, "shares_within_0.3_eV_of_the_valence_band_top_percent": {"C 2p": 40, "Cl 3p": 26, "S 3p": 25, "Au 5d": 7, "the rest": 2}, "shares_within_0.3_eV_of_the_conduction_band_bottom_percent": {"Au 5d": 24, "Cl 3p": 21, "C 2p": 21, "S 3p": 18, "P 3p": 2, "H 1s": 1, "the rest": 13}, "shares_of_the_highest_filled_state_percent": {"S 3p": 41, "C 2p": 29, "Cl 3p": 24, "Au 5d": 3, "the rest": 2}, "shares_of_the_lowest_empty_state_percent": {"Au 5d": 24, "C 2p": 22, "Cl 3p": 21, "S 3p": 17, "P 3p": 2, "H 1s": 1, "the rest": 14}}, "ground_state": {"method": "r²SCAN+rVV10", "program": "our DFT code", "energy_above_hull_meV_per_atom": 168, "magnetic_order": "none"}, "notes_on_the_results": {"notes": ["Part of C 2p lies far down, among the s bands, which pull its lower mark down to −11.0 eV, and can pull its centre too, which comes out at −4.61 eV, so neither is given as a value.", "Part of P 3p lies far down, among the s bands, which pull its lower mark down to −13.6 eV, and can pull its centre too, which comes out at −6.55 eV, so neither is given as a value.", "Part of S 3p lies far down, among the s bands, which pull its lower mark down to −5.8 eV, so that isn't given as a value."]}, "run_times": {"this_property": ["Our DFT code, r²SCAN+rVV10 single point with density of states (74 atoms, 36 k-points, 245-point k-mesh for the density of states): 3.4 min on 16 vCPUs (AMD EPYC)."]}}